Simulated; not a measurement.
{"formula": "InN0.979As0.021", "space_group": "P6_3mc", "property": "random alloy", "of": {"alloy": "InN1-xAsx", "x": 0.021}, "method": {"name": "r²SCAN on a special quasirandom cell of 96 atoms, at 0 K and without the entropy of mixing; the gap is HSE06's without spin–orbit coupling, self-consistent on one k-point, plus what a dense mesh adds in the end members, and with degenerate band edges averaged", "program": "The DFT code, and icet 4.0 for the arrangement", "known_error": "In our tests on 14 alloys of tetrahedral semiconductors, the gap (with spin–orbit coupling, where that was calculated) was on average 0.2 eV narrower than the measured one (mostly at low temperature)."}, "notes": ["In our tests two codes' mixing energies differed by up to 1.3 meV per atom, which here would be 0.13 eV in the interaction parameter.", "The cell holds a single As atom, so it shows an isolated impurity and no clusters.", "The distances are means over each shared site's 4 nearest atoms.", "Our list of phases has no other structure of this formula, so none was compared."], "values": {"band_gap_eV": 0.55, "band_gap_with_spin_orbit_eV": 0.54, "gap_type": "direct", "valence_top_at": "Γ", "conduction_bottom_at": "Γ", "bowing_at_this_x_eV": 6.01, "bowing_with_spin_orbit_eV": 6.67, "end_members_gaps_in_this_structure_eV": {"InN": 0.67, "InAs": 0.39}, "mixing_energy_meV_per_atom": 16.4, "interaction_parameter_eV_per_shared_site": 1.613, "formation_energy_eV_per_atom": -0.089, "density_g_per_cm3": 6.84, "volume_Å3_per_atom": 15.79, "volume_above_vegards_law_percent": -0.1, "mean_nearest_neighbour_distances_Å": {"In–N": 2.17, "In–As": 2.5}}, "structure": {"cell": {"a": 3.562, "c": 5.75}, "sites": [["In", "2b", "1/3", "2/3", 0], [{"N": 0.979, "As": 0.021}, "2b", "1/3", "2/3", 0.3791]], "relaxed_in": "r²SCAN", "starting_structure": "one between the relaxed InN and InAs, both begun in the structure of InN, which is a measured one from the Crystallography Open Database"}, "ground_state": {"method": "r²SCAN", "program": "dft", "energy_above_hull_meV_per_atom": 16}, "notes_on_the_results": {"notes": ["The structure is the supercell's average, in InN's symmetry, and the atoms lie up to 0.35 Å from its sites. A learned potential took the relaxation's first steps, and DFT finished it.", "The formation energy is relative to tetragonal In, N₂ molecules and black As (not its usual form)."]}, "run_times": {"this_property": ["r²SCAN single point, 9 runs (4 atoms): from 3 s (600 k-points, light settings) to 13 s (192 k-points) on 4 vCPUs (AMD EPYC), summing to 71 s.", "r²SCAN relaxation, 2 runs (4 atoms): 7 s (847 k-points, 5 steps) and 10 s (196 k-points, 4 steps) on 4 vCPUs (AMD EPYC).", "r²SCAN relaxation, 2 runs: 8 s (4 atoms, 4,332 k-points, 3 steps) and 78 s (96 atoms, 2×2×2 k-mesh, 4 steps) on 16 vCPUs (AMD EPYC).", "r²SCAN single point with band energies, 6 runs (4 atoms): from 3 s (847 k-points, bands at 3 k-points) to 10 s (245 k-points, bands at 112 k-points) on 4 vCPUs (AMD EPYC), summing to 36 s.", "r²SCAN single point with band energies (96 atoms, 1 k-point, bands at 1 k-point): 21 s on 16 vCPUs (AMD EPYC).", "The learned potential PET-MAD, first guess at the structure, which DFT may not use (4 atoms): 13 s on 4 vCPUs (AMD EPYC).", "The learned potential PET-MAD, relaxations of the shaken end members, with the choice of their supercell (96 atoms): 46 s on 4 vCPUs (AMD EPYC).", "HSE06 single point with band energies, 4 runs (4 atoms, bands at 1 k-point): from 12 s (24 k-points) to 19 s (196 k-points) on 16 vCPUs (AMD EPYC), summing to 63 s.", "icet and the learned potential PET-MAD, search for a special quasirandom structure, and its relaxation to start DFT from (96 atoms): 36 s on 4 vCPUs (AMD EPYC).", "r²SCAN+SOC single point with band energies, 2 runs (4 atoms, 24 k-points, bands at 1 k-point): 7 to 12 s each on 4 vCPUs (AMD EPYC).", "r²SCAN+SOC single point with band energies (96 atoms, 1 k-point, bands at 1 k-point): 69 s on 16 vCPUs (AMD EPYC).", "HSE06 single point with unfolded bands (96 atoms, 1 k-point, bands at 1 k-point): 11 min on 16 vCPUs (AMD EPYC).", "Together these used 4.2 vCPU-hours.", "Its runs, timed or not, include those on its pure end members."]}}